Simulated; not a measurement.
{"formula": "Ag2MgSnS4", "space_group": "P-42m", "property": "point defect", "of": {"defect": "N on S's site"}, "method": {"name": "DD-RSH-CAM supercell at one k-point, with the atoms held where r²SCAN left them after a search in PBEsol, and corrected for its size", "program": "VASP 6.6.1, with our DFT code for the band gap and the permittivities, and pydefect 0.10.1 for the correction", "known_error": "Four deep acceptors' levels were 0.4 to 1.2 eV deeper than measured."}, "notes": ["Charges from +1 to −1 were calculated, in a supercell of 48 atoms whose images lie 10.0 Å apart. There, at one mean-value k-point, away from Γ, VASP relaxed ten defect structures with PBEsol, and then, with r²SCAN, the best at each charge that the defect held. A relaxation stops, often at its first step in the second functional, once it is predicted to gain under 4 meV more in the first or 8 meV in the second, and that gain is counted. One that runs out of steps may have up to 50 meV left. The size correction (after Kumagai and Oba) uses a static permittivity of 8.3 to 8.6 by axis.", "Only the nearest neighbours are listed, so longer bonds may be left out.", "The remaining notes are on the crystal's structure and ground state.", "r²SCAN puts Cu's and Ag's filled d levels too high, so such a compound's gap is typically 0.6 to 1.1 eV too narrow, and can close."], "caution": "The crystal's structure or ground state is in some doubt; see the notes after the results.", "structure": {"cell": {"a": 5.65, "c": 5.98}, "sites": [["Ag", "2e", 0.5, 0, 0], ["Mg", "1b", 0.5, 0.5, 0.5], ["Sn", "1c", 0, 0, 0.5], ["S", "4n", 0.2471, 0.2471, 0.2653]], "relaxed_in": "r²SCAN", "starting_structure": "a calculated one, made by putting other elements into a structure from the Materials Project or the Crystallography Open Database and relaxing it with the learned potential PET-OMat"}, "values": {"host_band_gap_eV": 2.15, "stable_charges": [0, -1], "transition_levels": [{"charges": "0/-1", "above_valence_band_eV": 1.17, "below_conduction_band_eV": 0.99}]}, "ground_state": {"method": "r²SCAN", "program": "our DFT code", "energy_above_hull_meV_per_atom": 22, "magnetic_order": "none"}, "notes_on_the_results": {"notes": ["VASP then ran DD-RSH-CAM on three of the defect's structures and on the perfect cell, with the atoms held. Those are the states that were stable in r²SCAN or might become so, and the hybrid hasn't tested any other charge. The valence-band top is the perfect cell's highest level, moved by r²SCAN's step from its k-point to the true top, and the gap of 2.2 eV is DD-RSH-CAM's by our DFT code. These values leave out spin–orbit coupling, which narrows the ground state's gap by 0.02 eV. DD-RSH-CAM's share of exact exchange falls from 100% at short range to 17% at long range, which is the inverse of the crystal's electronic permittivity, and is half way between at 0.4 Å.", "As the Fermi level rises through the gap, the defect's charge goes from 0 to −1. (0/−1) lies 1.17 eV above the valence-band top and 0.99 eV below the conduction-band bottom. No positive state was found to be stable in the gap.", "Counting from the valence-band top, the study from r²SCAN's energies, in HSE06's gap of 1.6 eV, has (0/−1) at 0.90 eV. That puts (0/−1) 0.69 eV below HSE06's conduction-band bottom.", "At a charge of −1, it has 1 Sn at 1.99 Å, 1 Mg at 2.00 Å and 2 Ag at 2.23 Å, where S had 1 Sn at 2.42 Å, 1 Mg at 2.46 Å and 2 Ag at 2.55 Å. At a charge of 0, with one unpaired electron and 60% of the atoms' spin on one N, it has 1 Mg at 2.06 Å, 1 Sn at 2.06 Å and 2 Ag at 2.18 Å, where S had 1 Sn at 2.42 Å, 1 Mg at 2.46 Å and 2 Ag at 2.55 Å, and lies 0.3 Å off the site.", "The remaining notes are on the crystal's structure and ground state.", "Another structure of this formula, one from Alexandria in space group I-4, lies 17 meV per atom below the crystal."]}, "run_times": {"this_property": ["Our DFT code, r²SCAN DFPT permittivity and Born charges with their ground state (8 atoms, 128 k-points, further k-points of its own for the field's response): 18 s on 16 vCPUs (AMD EPYC).", "Our DFT code, RPA@r²SCAN dielectric matrix at one q-point with its ground state (8 atoms, 2 k-points, 796 empty bands, 150 eV screening cutoff): 15 s on 16 vCPUs (Intel Xeon).", "Our DFT code, DD-RSH-CAM single point (8 atoms, 5×5×5 k-mesh): 29 s on 16 vCPUs (AMD EPYC).", "Our DFT code, DD-RSH-CAM's screened stand-in single point with band energies (8 atoms, 5×5×5 k-mesh, bands at 3 k-points): 1.8 min on 16 vCPUs (Intel Xeon).", "Our DFT code, r²SCAN single point (8 atoms, 48 k-points): 9 s on 4 vCPUs (Intel Xeon).", "Our DFT code, HSE06 single point with band energies (8 atoms, 5×5×5 k-mesh, bands at 3 k-points): 49 s on 16 vCPUs (AMD EPYC).", "Our DFT code, r²SCAN single point with band energies (8 atoms, 5×5×5 k-mesh, bands at 4 k-points): 13 s on 4 vCPUs (Intel Xeon).", "Our DFT code, r²SCAN DFPT Γ-point phonons, permittivity and Born charges with their ground state (8 atoms, 128 k-points, further k-points of its own for the field's response): 35 s on 16 vCPUs (AMD EPYC).", "pydefect, finite-size charge corrections, 16 runs: 2 to 3 s each on 4 vCPUs, summing to 35 s.", "Its runs, timed or not, include those on the perfect crystal, and the semilocal search for the defect's structures."]}}